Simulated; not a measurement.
{"film": "amorphous WO₃", "guest": "Ca", "charge": "+2", "method": "Plane-wave PAW DFT in our DFT code, at Γ, in fixed periodic cells with one added atom of the guest. Many starts were proposed by a learned potential, and r²SCAN found every structure here, with a cutoff of 330 eV, coarse grids and a held total spin. Energies are single points at those structures, with a free spin and the program's search for lower electronic states, in r²SCAN, r²SCAN+rVV10 and PBEsol at 570 eV, and in HSE06 and DD-PBE0 at 510 eV. (The cutoffs are smooth, and the program's warnings quote their upper ends, 10% higher.) Another method may prefer another site, spin or path than r²SCAN's. DD-PBE0 is PBE0 with 1/ε∞ of exact exchange, here 0.29. A full shell with a wide gap was tested for a magnetic state only in r²SCAN. There is no spin–orbit coupling, and no thermal or zero-point term. A cell's highest filled and lowest empty Kohn–Sham levels are given where they lie at the guest, shifted for its images, which can put them outside the gap.", "cells": "The film is modelled by 6 periodic cells, with no surface, which were chosen from 7 for a low energy and a wide gap. First the learned potential PET-MAD-S 1.6 quenched them from the melt at a median rate of about 70 K/ps, with springs to keep hot anions from pairing. r²SCAN, in an earlier build of our DFT code, then aged each by keeping whichever of over 100 local disturbances lowered it, and r²SCAN+rVV10 relaxed it to zero stress. The cells that are wide enough to use are open ones, with large voids and many terminal O. This record uses 2 of them.", "check_against_measurements": "This film and charge haven't been checked. In the method's main check, which it missed, singly charged ions' barriers in SiO₂ and As₂Se₃ were about a quarter too low. Six looser comparisons were from 56% too low to 31% too high, and four disputed or doubtful measurements were missed by factors of 2 to 9.", "known_errors": "Cells' barriers scatter by a median 21% of their mean. A missed chain leaves a barrier too high, and a missed site too low. Searched twice as hard from another seed, 11 barriers under 2.8 eV moved by a mean of 7% (37% at worst). Higher ones are usually too high: 11 moved by a mean of 12% (39% at worst), mostly downwards. The RPA, at r²SCAN's structures, differed from 113 full shells' barriers by a mean of 4%, and VASP's r²SCAN from 14 barriers by 1%. In cells four times as large, 9 barriers at charge +1 moved by a mean of 1.4%, and 3 other saddles weren't found again. Real films have rarer and deeper traps, and other defects, than a few small cells do.", "film_alone": {"atoms_in_a_cell": {"O": 81, "W": 27}, "density_g_per_cm3": 5.0, "gap_at_Γ_eV": {"r²SCAN": 2.71, "r²SCAN+rVV10": 2.71, "PBEsol": 2.35, "HSE06": 3.7, "DD-PBE0": 4.81}}, "definitions": "A cell's barrier is the highest top on the lowest chain of hops found that takes the guest from its lowest site to a site at least 10 Å away, and counts from the lowest site. The search, in r²SCAN, pulled the guest from the low sites in many directions, ran elastic bands between some of them, converged the saddles that mattered, and relaxed to both sides of each. The other methods were run only at the first site and r²SCAN's one or two highest tops, so they can miss their own highest. It's that atom's own barrier, with no field and no other defect. The charge is the whole cell's, and the barrier has no correction for its images. The film's strain energy is that of its atoms as they stand, with the guest taken away, over the untouched film. Its lasting change compares the last site with the first, each emptied and relaxed. Two of the film's atoms count as bonded up to 0.33 Å over their covalent radii's sum, unless both are Si, Ge, B or P and they share two or more N, O or C neighbours. A bond is listed as broken or made only if their distance also changes by over 0.5 Å, and a metal's contacts with metals, Si or Ge aren't listed.", "this_charge's_mean_energy_over_the_stablest_at_mid-gap_eV": {"r²SCAN": 0.0, "HSE06": 0.0}, "mean_barrier_eV": {"r²SCAN": 1.63, "r²SCAN+rVV10": 1.59, "PBEsol": 1.59, "HSE06": 1.62, "DD-PBE0": 1.62}, "methods_spread_percent_of_r²SCAN's": 2, "methods_agree_on_the_cells'_order": true, "rates": {"about": "log₁₀ of the rate a second of such a move, from each method's mean barrier, with an assumed prefactor of 10¹³ a second, no field, and the film and the charge unchanged. An error of 0.2 eV is 1.5 powers of ten at 400 °C.", "100 °C": {"r²SCAN": -9.0, "r²SCAN+rVV10": -8.5, "PBEsol": -8.5, "HSE06": -8.9, "DD-PBE0": -8.9, "r²SCAN's_slowest_and_fastest_cells": [-12.2, -5.8]}, "400 °C": {"r²SCAN": 0.8, "r²SCAN+rVV10": 1.1, "PBEsol": 1.1, "HSE06": 0.9, "DD-PBE0": 0.9, "r²SCAN's_slowest_and_fastest_cells": [-0.9, 2.6]}}, "by_cell": {"cell 1": {"search": "136 pulls and 1 bands met 81 sites and 11 converged saddles, in 6,925 force calls, of which the last 3,778 gained little or nothing.", "barrier_eV": {"r²SCAN": 1.86, "r²SCAN+rVV10": 1.84, "PBEsol": 1.78, "HSE06": 1.83, "DD-PBE0": 1.83}, "r²SCAN": {"lowest_site": {"film's_bonds_changed": "none", "neighbours_Å": "O 2.27, O 2.27, O 2.29, O 2.31", "guest's_Bader_charge_e": 1.72, "cell's_moment_μB": 0, "film's_strain_energy_eV": 0.92, "atoms_within_3.6_Å_of_the_guest_xyz": "O -1.59 -0.74 1.44; O 0.12 1.64 1.57; O -1.05 1.58 -1.28; O 0.49 -2.08 -0.88; W -1.23 2.20 2.53"}, "highest_top": {"distance_from_the_lowest_site_Å": 7.6, "film's_bonds_changed_since_then": {"made": {"W–O": 1}}, "neighbours_Å": "O 2.18, O 2.22, O 2.39, O 2.90", "guest's_Bader_charge_e": 1.72, "cell's_moment_μB": 0, "film's_strain_energy_eV": 1.55, "atoms_within_3.6_Å_of_the_guest_xyz": "O -1.16 0.40 -1.80; O 1.03 0.10 1.96; O 2.28 0.67 -0.29; O -2.21 1.87 0.18; W 2.64 0.71 1.65; W -2.37 1.65 -1.90"}, "hops": [{"top_eV": 0.88, "neighbours_at_the_top_Å": "O 2.22, O 2.22, O 2.36, O 2.71, O 2.85", "next_site_eV": 0.48, "neighbours_there_Å": "O 2.30, O 2.31, O 2.32, O 2.34, O 2.49, O 2.74, O 2.90", "guest_moves_Å": 2.9, "film's_largest_move_Å": 0.3}, {"top_eV": 1.38, "neighbours_at_the_top_Å": "O 2.20, O 2.22, O 2.31", "next_site_eV": 0.99, "neighbours_there_Å": "O 2.20, O 2.23, O 2.45, O 2.48", "guest_moves_Å": 3.5, "film's_largest_move_Å": 0.7}, {"top_eV": 1.86, "neighbours_at_the_top_Å": "O 2.18, O 2.22, O 2.39, O 2.90", "next_site_eV": 0.33, "neighbours_there_Å": "O 2.33, O 2.35, O 2.40, O 2.46, O 2.52", "guest_moves_Å": 4.4, "film's_largest_move_Å": 0.7, "lesser_sites_passed": 1}, {"top_eV": 0.87, "neighbours_at_the_top_Å": "O 2.25, O 2.29, O 2.44", "next_site_eV": 0.0, "neighbours_there_Å": "O 2.27, O 2.27, O 2.29, O 2.31", "guest_moves_Å": 3.1, "film's_largest_move_Å": 0.6}], "film's_bonds_changed_at_the_end": "none", "lasting_change_in_the_film_eV": 0.0}}, "cell 2": {"search": "404 pulls and 15 bands met 155 sites and 41 converged saddles, in 18,350 force calls, of which the last 3,701 gained little or nothing. It had gone on from a lower site that was found after it first ended.", "barrier_eV": {"r²SCAN": 1.39, "r²SCAN+rVV10": 1.33, "PBEsol": 1.41, "HSE06": 1.41, "DD-PBE0": 1.42}, "r²SCAN": {"lowest_site": {"film's_bonds_changed": {"broken": {"W–O": 12}, "made": {"W–O": 11}}, "neighbours_Å": "O 2.27, O 2.27, O 2.41, O 2.42, O 2.76", "guest's_Bader_charge_e": 1.73, "cell's_moment_μB": 0, "film's_strain_energy_eV": -0.68, "atoms_within_3.6_Å_of_the_guest_xyz": "O -0.01 -0.05 2.27; O 1.19 1.81 0.68; O -0.53 -2.33 0.31; O -2.35 -0.14 -0.56; O -1.28 2.29 -0.86; W -2.96 1.47 -0.53; O 3.42 -0.50 0.22"}, "highest_top": {"distance_from_the_lowest_site_Å": 5.2, "film's_bonds_changed_since_then": {"broken": {"W–O": 1}, "made": {"W–O": 1}}, "neighbours_Å": "O 2.23, O 2.33, O 2.40, O 2.65, O 2.81", "guest's_Bader_charge_e": 1.72, "cell's_moment_μB": 0, "film's_strain_energy_eV": 0.0, "atoms_within_3.6_Å_of_the_guest_xyz": "O 0.72 -2.08 0.38; O 0.84 2.11 -0.53; O -1.91 -0.04 1.44; O 2.48 0.51 0.77; O -0.13 0.79 -2.69; O 2.67 -0.86 -1.72; W 0.05 2.77 -2.15; W 2.37 2.49 0.79"}, "hops": [{"top_eV": 0.85, "neighbours_at_the_top_Å": "O 2.17, O 2.26, O 2.27, O 2.43", "next_site_eV": 0.3, "neighbours_there_Å": "O 2.30, O 2.38, O 2.41, O 2.42, O 2.42, O 2.56", "guest_moves_Å": 2.9, "film's_largest_move_Å": 0.8}, {"top_eV": 1.39, "neighbours_at_the_top_Å": "O 2.23, O 2.33, O 2.40, O 2.65, O 2.81", "next_site_eV": 0.94, "neighbours_there_Å": "O 2.32, O 2.33, O 2.33, O 2.45, O 2.63", "guest_moves_Å": 4.2, "film's_largest_move_Å": 0.8}, {"top_eV": 1.31, "neighbours_at_the_top_Å": "O 2.22, O 2.26, O 2.91, O 2.96", "next_site_eV": 0.18, "neighbours_there_Å": "O 2.24, O 2.25, O 2.27, O 2.35", "guest_moves_Å": 2.6, "film's_largest_move_Å": 0.9, "lesser_sites_passed": 1}, {"top_eV": 1.32, "neighbours_at_the_top_Å": "O 2.16, O 2.24, O 2.32", "next_site_eV": 0.95, "neighbours_there_Å": "O 2.24, O 2.28, O 2.33, O 2.34", "guest_moves_Å": 3.0, "film's_largest_move_Å": 0.3}], "film's_bonds_changed_at_the_end": "none", "lasting_change_in_the_film_eV": 0.0}}}, "run_times": ["further relaxations at one charge, in r²SCAN at the searches' cutoff, in our DFT code, 2 runs (109 atoms): 118 to 134 s each on one H100.", "a stretch of the search for hops, in r²SCAN at the searches' cutoff, in our DFT code, 3 runs (109 atoms): 791 to 1,410 s each on one H100.", "single points in r²SCAN, with the search for lower states, in our DFT code, 8 runs (108 to 109 atoms): 226 to 1,383 s each on 8 vCPUs (AMD EPYC 9755).", "single points in r²SCAN, then r²SCAN+rVV10, then PBEsol, with the search for lower states, in our DFT code, 5 runs (109 atoms): 191 to 563 s each on 8 vCPUs (AMD EPYC 9755).", "single points in HSE06, then DD-PBE0, with the search for lower states, in our DFT code, 5 runs (109 atoms): 20 to 35 s each on one H100.", "relaxations of the film with the guest taken out, in r²SCAN at the searches' cutoff, in our DFT code, 3 runs (108 atoms): 297 to 506 s each on 4 vCPUs (AMD EPYC 9755)."]}